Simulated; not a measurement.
{"formula": "KMn5Br12", "space_group": "C2/m", "property": "orbital make-up of the electronic states", "method": {"name": "r²SCAN+U+rVV10 (U = 1.7 eV on Mn), with Löwdin's projections of the states", "program": "our DFT code", "known_error": "In our tests on eleven compounds of Cr to Ni, VASP's U, which acts on other orbitals than our DFT code's, gave the d states 1 to 9 points more of the valence edge, in one made the lowest empty state another band's, and moved the d states' centre up by up to 0.4 eV and the anion's p down by up to 0.6 in the five where those were compared, while another choice of orbitals often changes a share by 10 to 60% of itself."}, "notes": ["Our DFT code projects the states on free atoms' orbitals, made orthogonal by Löwdin's method, and our own script averages over energy, so counts and shares are approximate.", "A shell's centre is the mean energy of the middle 80% of its filled states, over all its element's atoms, and its marks are the means around their 10% and 90% points. Its count includes its share of the bonds, so a formally empty shell has one too.", "Energies are from the Fermi level, and states are counted down to −12 eV, or −17 for K 3p and Br 4p. A shell may have gaps between its marks, so its centre is a mean and needn't be a level. Weight in a distant band can pull a mark far out, and the centre too.", "The U lowers the filled states of the shell that it acts on and raises the empty ones, so these figures depend on its size.", "Densities of states are of both spins, and are converged to about 5%, except beside narrow peaks and in dips. Those at the Fermi level are averaged over about 0.1 eV, so beside a steep edge they take in its tail.", "The empty d shell of K isn't projected on, though those of Ca, Sr and Ba are. So the other atoms' figures take in part of that weight, and can read up to about a fifth higher than they would beside one of those three.", "The rest of the states lies in shells that aren't named, such as most elements' outer s, or in no orbital, as between the atoms. Most metals' empty p shells aren't projected on, so their neighbours' counts and shares take in part of that weight.", "These states are calculated without spin–orbit coupling, which would split Br 4p.", "The remaining notes are on the crystal's structure and ground state.", "r²SCAN+U+rVV10 can choose the wrong magnetic order, or give one to a crystal that really has none."], "caution": "The crystal's structure or ground state is in some doubt; see the notes after the results.", "structure": {"cell": {"a": 6.825, "b": 11.814, "c": 12.773, "beta": 100.31}, "sites": [["K", "2a", 0, 0, 0], ["Mn", "2d", 0, 0.5, 0.5], ["Mn", "4g", 0, 0.3333, 0], ["Mn", "4h", 0, 0.166, 0.5], ["Br", "4i", 0.1256, 0, 0.3799], ["Br", "4i", 0.3508, 0, 0.873], ["Br", "8j", 0.1279, 0.3337, 0.3831], ["Br", "8j", 0.2388, 0.1967, 0.1272]], "relaxed_in": "r²SCAN+U+rVV10 (U = 1.7 eV on Mn)", "starting_structure": "a calculated one from the Alexandria database"}, "values": {"filled_shells": {"K 3p": {"electrons_per_atom": 6.0, "centre_eV": -12.31, "lower_mark_eV": -12.4, "upper_mark_eV": -12.3}, "Mn 3d": {"electrons_per_atom": 5.2, "centre_eV": -3.61, "lower_mark_eV": -4.5, "upper_mark_eV": -1.5}, "Br 4p": {"electrons_per_atom": 5.5, "centre_eV": -2.29, "lower_mark_eV": -4.1, "upper_mark_eV": -0.8}}, "states_at_the_fermi_level_per_eV_per_atom": 0.29, "mean_states_per_eV_per_atom_in_ranges_from_the_fermi_level": {"−1.5 to 0 eV": 0.76, "−0.3 to 0 eV": 0.4, "0 to 0.3 eV": 0.18, "0 to 1.5 eV": 0.035}, "shares_at_the_fermi_level_percent": {"Br 4p": 79, "Mn 3d": 21, "the rest": 1}, "states_at_the_fermi_level_per_eV_per_atom_of_its_element": {"Mn 3d": 0.21, "Br 4p": 0.34}}, "ground_state": {"method": "r²SCAN+U+rVV10", "program": "our DFT code", "energy_above_hull_meV_per_atom": 49, "magnetic_order": "ferromagnetic", "kind_of_order_is_decided_in_this_method": false}, "notes_on_the_results": {"notes": ["Within 1.5 eV of the Fermi level the density of states, per eV and atom and averaged over about 0.1 eV, is highest (1.48) at the lower end of that range. Within 1.5 eV of the Fermi level it is lowest (0.000) at the upper end of that range.", "The remaining notes are on the crystal's structure and ground state.", "The magnetic order is undecided, since the lowest states are too close to rank with confidence.", "The electrons with a U may settle in several states, and this is the lowest that a search found in this cell.", "The ground state's Fermi level lies about 0.1 eV below a gap of about 3.3 eV, with 1 hole between them for every 18 atoms.", "The crystal comes out as a metal with its U, which suits insulators: a U favours moments, and an order of charges or orbitals that would open a gap can be missed."]}, "run_times": {"this_property": ["Our DFT code, r²SCAN+U+rVV10 single point with density of states (18 atoms, 108 k-points, 726-point k-mesh for the density of states, spin-polarised): 5.0 min on 16 vCPUs (Intel Xeon)."]}}